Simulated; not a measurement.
{"title": "F₂ breaking the Ge–Si back bond of (*Si)₂(*SiF)GeF, on Si₀.₅Ge₀.₅(100)-(2×1), with one F on each dimer atom, at site 3", "sort": "cleavage of a back bond", "process": "chemical etching, by neutral molecules or atoms in a vacuum, with no ions, light or solvent", "equation": "(*Si)₂(*SiF)GeF + F₂(g) → (*Si)(*SiF)GeF₂ + *SiF", "notation": "A star marks an atom that is bound to the rest of the solid, a dot a dangling bond, and (g) one molecule or atom in the gas.", "surface": "Si₀.₅Ge₀.₅(100)-(2×1), with one F on each dimer atom. It was made from the H-ended face, with F in place of each H.", "molecules": ["F₂, fluorine"], "series": [{"series": "A molecule breaks one of a surface atom's bonds (the proton's relay: none; the surface: Si₀.₅Ge₀.₅(100)-(2×1), with one F on each dimer atom; the site: 3; the bond: to *Si (a back bond); the atom's end groups: F; the atom's bonds to the solid: 3)", "what_changes": "the etchant", "here": "F₂"}, {"series": "A molecule breaks one of a surface atom's bonds (the etchant: F₂; the proton's relay: none; the surface: Si₀.₅Ge₀.₅(100)-(2×1), with one F on each dimer atom; the site: 3; the atom's end groups: F; the atom's bonds to the solid: 3; the kind of bond: one to the solid)", "what_changes": "the bond", "here": "to *Si (a back bond)"}, {"series": "A molecule breaks one of a surface atom's bonds (the etchant: F₂; the proton's relay: none; the atom's end groups: F; the atom's bonds to the solid: 3; the kind of bond: one to the solid)", "what_changes": "the surface and its site, and where an atom has unlike bonds the one that breaks", "here": "Si₀.₅Ge₀.₅(100)-(2×1), with one F on each dimer atom; site 3; (*Si)₂(*SiF)GeF; bond to *Si (a back bond)"}, {"series": "A molecule breaks one of a surface atom's bonds (the etchant: F₂; the proton's relay: none; the surface: Si₀.₅Ge₀.₅(100)-(2×1), with one F on each dimer atom; the site: 3; the atom's end groups at first: F; the kind of bond: one to the solid; the earlier steps' gas: F₂)", "what_changes": "the number of earlier steps on that atom, and where an atom has unlike bonds the one that breaks", "here": "0, (*Si)₂(*SiF)GeF, bond to *Si (a back bond)"}, {"series": "A molecule breaks one of a surface atom's bonds (the etchant: X₂; the proton's relay: none; the surface: Si₀.₅Ge₀.₅(100)-(2×1), with one X on each dimer atom; the site: atom 50, (*Si)₂(*SiX)GeX; the bond: to *Si (a back bond); the atom's end groups: X; the atom's bonds to the solid: 3)", "what_changes": "the halogen X", "here": "F"}], "method": {"slab": "The slab was cut from the bulk crystal, with 7 atomic layers and an H-capped back. The lowest 2 layers and their H are held. For this record DFT relaxed all but the 32 held atoms of the slab's 80 (Ge₂₈Si₂₈H₁₆F₈), in a periodic cell of 11.07 by 11.07 Å at 90° (1.22 nm²) that is 25 Å high.", "dft": "Plane-wave PAW DFT, with a cutoff of 570 eV (around which the plane waves fade out), a 2×2 mesh of k-points shifted from Γ by 0.5 and 0.5 of a step, Gaussian smearing of 0.01 eV and a dipole correction. Each gas is one molecule in a box, at the same cutoff. Structures were converged on r²SCAN+rVV10's own forces, to 0.03 eV/Å unless a doubt says otherwise, by our optimiser, in which a learned potential only chooses the next point. Each energy is then a single point with a search for lower electronic states, magnetic ones included. The values in HSE06-D3(BJ), rev-vdW-DF2, RPBE and ωB97M-V are such single points on r²SCAN+rVV10's structures, and not those methods' own minima or saddles. RPBE has no dispersion term, so can put a state that dispersion binds, as it does a large adsorbed molecule, far too high.", "search": "Paths were searched with the potential PET-MAD (PET-MAD-S 1.6, learned from r²SCAN without spin), with D3(BJ) added. From 2 choices of reacting atoms it relaxed 80 poses with the bonds half made, tried to climb from 16 of them to saddles, and drove the bonds from 26 other starts, and found 0 paths. A path, or another reaction altogether, may exist. Beside those counts, a second search from 38 new starts, with another learned potential, offered DFT no further path. Paths that begin after some other reaction were refused. That was so for 24 of the first search's tries, so another reaction may come first. Products with no other broken bond were also sought from every side of the bond. In a further try DFT led the etchant to the bond along 2 open lines, which PET-MAD had helped to choose. On a line, one of the etchant's atoms was held near points 0.2 Å apart while the rest relaxed roughly, and was then let go. Saddles were sought freely from the humps of any line that ended as asked. Of 2 starts, 2 gave the step's new bonds with no other change, and none took the etchant to another atom or bond. On 2 lines of the former, the saddle that was found led elsewhere. That gave no whole path that could be used.", "zero_point_terms": "They are harmonic, from the vibrations of 11 atoms at and around the reacting bonds, with all the others held.", "warnings": "The optimiser's points go through the program's interface for dynamics, which can warn of a trajectory's energy whenever the search jumps to an unrelated structure. A real change of electronic state at a given structure shows against its single point, and is then listed as a doubt."}, "known_errors": ["Where 17 saddles from the same search were set against experiments, mostly for small molecules on silicon and metals, r²SCAN+rVV10's energy from the gas was off by 0.38 eV on average (70% of their mean size), and too low in 16. Against seven measured activation energies of eliminations from silanes, halodisilanes and germanes in the gas, r²SCAN+rVV10 with zero-point terms was off by 0.18 eV on average (8%), and missed our mark on the changes between like reactions (0.28 eV off, or about 100% of their mean size). On those molecules ωB97M-V (7%) and CCSD(T) (5%) met our marks. The highest step of one atom's removal didn't predict the measured activation energies of eight whole etches of Si and SiO₂, and missed our mark. Three of those, all by halogens or their atoms, had a stage for which no path to a stable product was found, and the other five were off by 0.8 eV on average (about 80%).", "In a random 44 steps with a whole barrier, a harder search from another seed moved that by a mean 0.04 eV (3%), and lowered no highest saddle by over 0.05 eV, but in two it found only a barrier 0.3 or 0.5 eV (5 or 48%) higher. Of eight with a partial or stray path, it lowered one by 1.05 eV (75% of those barriers' mean). Of 11 with no barrier, it gave a saddle in one. ", "Energies are electronic ones, extrapolated to no smearing, with no zero-point, thermal or entropy terms and no spin–orbit coupling. They hold for this slab and coverage, and the slab's size wasn't varied for this case."], "doubts": ["In this step both of the molecule's halves form new bonds. A step in which one atom is taken and the rest escapes as a radical wasn't searched, and may be easier.", "The alloy is one random arrangement, with each layer half Ge and every dimer Si–Ge, whereas Ge gathers at a real face."], "reacting_bonds": {"mechanism_searched": "The reacting Ge atom gains F, and the Si atom from which it parts gains F.", "where_the_product's_search_began": "directly", "bonds_to_form": ["Ge50–F81", "Si42–F82"], "bonds_to_break": ["F81–F82", "Ge50–Si42"]}, "outcome": "No path for this step was found, so the barrier is unknown. The search ended thus: “The search with the potential found no path.” The product is the lowest that a separate search with the potential found, relaxed by DFT. But a freer search for the etchant's first reaction there, which has a record of its own, did find a path on which this bond parts. One line along which DFT led the etchant did end with the step's bonds made and parted, though it gave no saddle that leads there. In r²SCAN+rVV10 its rough points rose by up to 0.08 eV, and its top lay at -0.10 eV from the reactants apart. So from that line's start the barrier is probably no higher than that rise.", "values": [{"quantity": "barrier", "definition": "No path was found.", "eV": null}, {"quantity": "reaction energy", "definition": "The energy of the surface after the step less that of the reactants apart. It's negative where the step releases energy.", "eV": {"r²SCAN+rVV10": -6.46, "HSE06-D3(BJ)": -6.13, "rev-vdW-DF2": -6.08, "RPBE": -5.44, "ωB97M-V": -6.49}, "agreement": "The slab's 4 methods with dispersion agree on the sign, and span 0.41 eV, or 6% of r²SCAN+rVV10's value. RPBE, without dispersion, has the same sign as r²SCAN+rVV10.", "zero_point_term_to_add_eV": {"r²SCAN+rVV10": 0.06}}], "states": {"about": "All of these are r²SCAN+rVV10's, unless a key names another method. An atom's number is its place in the cell, and a bonded neighbour is any atom within about 1.3 times the sum of the covalent radii, which at a saddle can be a mere contact. Energies count from the surface before the step, with any arriving gas far away. Bader's charges are left out where their basins were doubtful, and on a slab with covalent bonds between like atoms, where their signs can mislead. Löwdin's are on another scale, and are too positive by the electrons that their orbitals miss, as their mean shows. A slab's gap and edges are those of the whole thin slab at its k-points, surface states and underside included, so they aren't the material's own. Those points omit Γ, so they can overstate even the slab's gap, and serve only to compare states. Where a molecule has no bound empty level, its LUMO is a state of its box. The dipole is the whole cell's, and is positive where its positive end is on top.", "in_order": [{"state": "the surface before the step", "is": "a minimum", "lengths_Å": {"Ge50–Si42": 2.41}, "bonded_neighbours_Å": {"Si42": "Si49 2.36, Si37 2.37, Si34 2.37, Ge50 2.41", "Ge50": "F74 1.74, Si47 2.40, Si42 2.41, Si53 2.46"}, "loewdin_charges_e": {"Si42": -0.03, "Ge50": 0.53, "mean of all atoms": 0.04}, "gap_eV": {"r²SCAN+rVV10": 1.4, "HSE06-D3(BJ)": 1.82}, "band_edges_from_the_vacuum_eV": {"r²SCAN+rVV10": {"highest_filled": -7.02, "lowest_empty": -5.61}, "HSE06-D3(BJ)": {"highest_filled": -7.36, "lowest_empty": -5.54}}, "dipole_e_Å": -1.38}, {"state": "the arriving gas", "is": "a molecule of F₂", "lengths_Å": {"F81–F82": 1.4}, "bonded_neighbours_Å": {"F81": "F82 1.40", "F82": "F81 1.40"}, "loewdin_charges_e": {"F81": 0.02, "F82": 0.02, "mean of all atoms": 0.02}, "homo_lumo_gap_eV": {"r²SCAN+rVV10": 4.73, "HSE06-D3(BJ)": 7.19}}, {"state": "the surface after the step", "is": "a minimum", "energy_eV": -6.46, "lengths_Å": {"Ge50–F81": 1.72, "Si42–F82": 1.63, "F81–F82": 2.58, "Ge50–Si42": 3.8}, "bonded_neighbours_Å": {"Si42": "F82 1.63, Si34 2.34, Si49 2.35, Si37 2.37", "Ge50": "F81 1.72, F74 1.77, Si53 2.44, Si47 2.45", "F81": "Ge50 1.72", "F82": "Si42 1.63"}, "loewdin_charges_e": {"Si42": 0.59, "Ge50": 1.02, "F81": -0.45, "F82": -0.46, "mean of all atoms": 0.04}, "gap_eV": {"r²SCAN+rVV10": 1.49, "HSE06-D3(BJ)": 1.92}, "band_edges_from_the_vacuum_eV": {"r²SCAN+rVV10": {"highest_filled": -7.2, "lowest_empty": -5.71}, "HSE06-D3(BJ)": {"highest_filled": -7.56, "lowest_empty": -5.64}}, "dipole_e_Å": -1.5}]}, "structures": {"about": "Positions in Å of the reacting groups and the atoms that hold them, with the vacuum along +z. The minima and saddles are r²SCAN+rVV10's. The slab is periodic in its plane, so two bonded atoms may be printed a cell apart.", "the surface before the step": "Si34 5.54 8.31 12.61; Si37 8.28 5.54 12.38; Si42 6.96 6.85 13.84; Si47 9.76 9.64 13.92; Si49 6.04 5.11 15.12; Ge50 8.81 7.77 15.08; Si53 10.54 6.03 15.15; F74 8.31 8.20 16.69", "the surface after the step": "Si34 5.44 8.30 12.50; Si37 8.29 5.59 12.40; Si42 6.77 6.81 13.73; Si47 9.87 9.65 14.05; Si49 5.99 5.08 15.12; Ge50 9.70 7.99 15.84; Si53 10.76 5.87 15.24; F74 11.11 8.49 16.79; F81 8.51 8.05 17.08; F82 7.53 7.88 14.70"}, "run_times": ["r²SCAN+rVV10 relaxation, with the learned potential PET-MAD choosing the steps, 9 runs (80 to 82 atoms): 42 to 183 s each on 16 vCPUs (AMD EPYC, Intel Xeon).", "r²SCAN+rVV10 single point, with a search for lower electronic states, 12 runs (80 to 82 atoms): 64 to 365 s each on 16 vCPUs (AMD EPYC, Intel Xeon, Intel Xeon Platinum 8488C).", "search for the step's paths with the learned potential PET-MAD and D3(BJ), 2 runs (82 atoms): 268 to 2,522 s each on 16 vCPUs (AMD EPYC, Intel Xeon).", "starts for a second search with the learned potential PET-MAD and D3(BJ), 2 runs (82 atoms): 154 to 214 s each on 8 vCPUs (AMD EPYC, Intel Xeon).", "searches for saddles and their ends with a learned potential, and not DFT, 2 runs (82 atoms): 53 to 180 s each on one shared H100.", "search for the lowest product with the learned potential PET-MAD and D3(BJ) (82 atoms): 141 s on 16 vCPUs (Intel Xeon).", "r²SCAN+rVV10 relaxation of a molecule in the DFT code, with the learned potential PET-MAD choosing the steps (2 atoms): 16 s on 8 vCPUs (AMD EPYC).", "r²SCAN+rVV10 single point of a molecule in the DFT code, with a search for lower electronic states (2 atoms): 18 s on 8 vCPUs (AMD EPYC).", "rev-vdW-DF2 single point of a molecule in the DFT code, with a search for lower electronic states (2 atoms): 8 s on 8 vCPUs (AMD EPYC).", "RPBE single point of a molecule in the DFT code, with a search for lower electronic states (2 atoms): 5 s on 8 vCPUs (AMD EPYC).", "HSE06-D3(BJ) single point of a molecule in the DFT code, with a search for lower electronic states (2 atoms): 14 s on 8 vCPUs (AMD EPYC).", "ωB97M-V single point of a molecule in the DFT code, with a search for lower electronic states (2 atoms): 33 s on 8 vCPUs (AMD EPYC).", "rev-vdW-DF2 single point, with a search for lower electronic states, 2 runs (80 to 82 atoms): 61 s each on 16 vCPUs (AMD EPYC).", "RPBE single point, with a search for lower electronic states, 2 runs (80 to 82 atoms): 62 to 67 s each on 16 vCPUs (AMD EPYC).", "HSE06-D3(BJ) single point, with a search for lower electronic states, 2 runs (80 to 82 atoms): 21 to 24 s each on one H200.", "ωB97M-V single point, with a search for lower electronic states, 2 runs (80 to 82 atoms): 53 to 57 s each on one H200.", "r²SCAN+rVV10 force constants by finite differences in the DFT code, 6 runs (80 to 82 atoms): 765 to 1,408 s each on 16 vCPUs (AMD EPYC 9755).", "r²SCAN+rVV10 force constants by finite differences in the DFT code (2 atoms): 20 s on 8 vCPUs (AMD EPYC).", "r²SCAN+rVV10 search for saddles and their ends in the DFT code, with the learned potential PET-MAD choosing the steps (82 atoms): 2,393 s on 16 vCPUs (AMD EPYC).", "rev-vdW-DF2 single points on 3 structures in the DFT code, with a search for lower electronic states (82 atoms): 914 s on 16 vCPUs (Intel Xeon).", "RPBE single points on 3 structures in the DFT code, with a search for lower electronic states (82 atoms): 559 s on 16 vCPUs (Intel Xeon Platinum 8488C).", "HSE06-D3(BJ) single points on 3 structures in the DFT code, with a search for lower electronic states (82 atoms): 3,363 s on 16 vCPUs (AMD EPYC 9755).", "search for open lines to the bond with the learned potential PET-MAD and D3(BJ) (82 atoms): 601 s on 16 vCPUs (AMD EPYC).", "r²SCAN+rVV10 search for a direct attack in the DFT code, with the learned potential PET-MAD choosing the steps, 2 runs (82 atoms): 1,353 to 3,421 s each on 16 vCPUs (AMD EPYC, Intel Xeon).", "search for an intact product with the learned potential PET-MAD and D3(BJ) (82 atoms): 308 s on 16 vCPUs (AMD EPYC)."]}